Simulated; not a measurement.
{"series": "A free film of a compound in the phase tetragonal (P4₂/nmc) with (110) faces, 2 layers of cations thick, at its crystal's own lattice, with 2 × (H2O taken up) on each face of the cell", "what_changes": "the compound", "about": "These values are gathered from the members' own records, and the series may have further members that aren't given here. A pair of members is compared in the methods that have both. The methods disagree on it if two put it in opposite orders, each by more than any stated margin, and it's otherwise too close to tell if one is within that margin. Signs are counted likewise. A percentage is null where the mean size is within the margin. Agreement between methods doesn't show that they're right.", "quantities": [{"quantity": "the mean surface energy of its two faces, against free H2O at 0 K, in J/m²", "methods_and_checks": ["Single points, in VASP unless another code is named, on r²SCAN+rVV10 structures that the learned potential PET-MAD searched, at 0 K with static nuclei. One-shot HSE06 is HSE06's energy and levels on r²SCAN+rVV10's orbitals, without self-consistency. r²SCAN+rVV10's adsorption energies of water, with no vibrations, against 10 heats measured on oxides' powders: 39% off on average (our mark is 25%), and 10 are too large in size; the changes between them are 59% off (mark 50%), and 26 of 33 go the right way. This missed our marks. r²SCAN+rVV10's adsorption energies of water and ammonia, with no vibrations, against 6 from thermal desorption off single faces of TiO2 and MgO: 24% off on average (our mark is 25%), and 5 are too large in size; the changes between them are 40% off (mark 50%), and 6 of 6 go the right way. This met our marks. r²SCAN+rVV10's surface energies with water, against 7 measured on powders: 62% off on average (our mark is 25%), and 0 are too large in size; the changes between them are 92% off (mark 50%), and 13 of 17 go the right way. This missed our marks. A search with twice the effort, from another seed, found a lower form, by over 0.02 J/m², in 3 of 34 films with an ending or moved ions that keep their phase. The largest gain was 0.09 J/m², or 8% of their mean surface energy. The records give the forms so found, but a film with no such start may have missed as much."], "members": [{"member": "HfO2", "r²SCAN+rVV10": -0.241, "r²SCAN": -0.269, "PBEsol": -0.308, "LDA": -0.652, "one-shot HSE06": -0.128, "HSE06": -0.131}, {"member": "ZrO2", "r²SCAN+rVV10": -0.223, "r²SCAN": -0.244, "PBEsol": -0.278, "LDA": -0.612, "one-shot HSE06": -0.104, "HSE06": -0.109}, {"member": "Hf0.5Zr0.5O2", "r²SCAN+rVV10": -0.235, "r²SCAN": -0.259, "PBEsol": -0.294, "LDA": -0.633, "one-shot HSE06": -0.119, "HSE06": -0.123}], "agreement": {"margin": 0.02, "all methods": {"on_each_member's_sign": {"agree": 3, "disagree": 0}, "on_each_pair's_order": {"agree": 0, "disagree": 0, "too_close_to_tell": 3}}, "r²SCAN against r²SCAN+rVV10": {"on_each_member's_sign": {"agree": 3, "disagree": 0}, "on_each_pair's_order": {"agree": 0, "disagree": 0, "too_close_to_tell": 3}, "mean_difference": -0.0243, "mean_absolute_difference_as_percent_of_the_mean_size": 10.4, "mean_absolute_difference_in_changes_between_members_as_percent_of_their_mean_size": null}, "PBEsol against r²SCAN+rVV10": {"on_each_member's_sign": {"agree": 3, "disagree": 0}, "on_each_pair's_order": {"agree": 0, "disagree": 0, "too_close_to_tell": 3}, "mean_difference": -0.0603, "mean_absolute_difference_as_percent_of_the_mean_size": 25.9, "mean_absolute_difference_in_changes_between_members_as_percent_of_their_mean_size": null}, "LDA against r²SCAN+rVV10": {"on_each_member's_sign": {"agree": 3, "disagree": 0}, "on_each_pair's_order": {"agree": 0, "disagree": 0, "too_close_to_tell": 3}, "mean_difference": -0.399, "mean_absolute_difference_as_percent_of_the_mean_size": 171.4, "mean_absolute_difference_in_changes_between_members_as_percent_of_their_mean_size": null}, "one-shot HSE06 against r²SCAN+rVV10": {"on_each_member's_sign": {"agree": 3, "disagree": 0}, "on_each_pair's_order": {"agree": 0, "disagree": 0, "too_close_to_tell": 3}, "mean_difference": 0.116, "mean_absolute_difference_as_percent_of_the_mean_size": 49.8, "mean_absolute_difference_in_changes_between_members_as_percent_of_their_mean_size": null}, "HSE06 against r²SCAN+rVV10": {"on_each_member's_sign": {"agree": 3, "disagree": 0}, "on_each_pair's_order": {"agree": 0, "disagree": 0, "too_close_to_tell": 3}, "mean_difference": 0.112, "mean_absolute_difference_as_percent_of_the_mean_size": 48.1, "mean_absolute_difference_in_changes_between_members_as_percent_of_their_mean_size": null}}}, {"quantity": "the film's energy over the compound's usual crystal, against free H2O at 0 K, in meV per cation", "methods_and_checks": ["Single points, in VASP unless another code is named, on r²SCAN+rVV10 structures that the learned potential PET-MAD searched, at 0 K with static nuclei. One-shot HSE06 is HSE06's energy and levels on r²SCAN+rVV10's orbitals, without self-consistency. r²SCAN+rVV10's adsorption energies of water, with no vibrations, against 10 heats measured on oxides' powders: 39% off on average (our mark is 25%), and 10 are too large in size; the changes between them are 59% off (mark 50%), and 26 of 33 go the right way. This missed our marks. r²SCAN+rVV10's adsorption energies of water and ammonia, with no vibrations, against 6 from thermal desorption off single faces of TiO2 and MgO: 24% off on average (our mark is 25%), and 5 are too large in size; the changes between them are 40% off (mark 50%), and 6 of 6 go the right way. This met our marks. r²SCAN+rVV10's surface energies with water, against 7 measured on powders: 62% off on average (our mark is 25%), and 0 are too large in size; the changes between them are 92% off (mark 50%), and 13 of 17 go the right way. This missed our marks. A search with twice the effort, from another seed, found a lower form, by over 0.02 J/m², in 3 of 34 films with an ending or moved ions that keep their phase. The largest gain was 0.09 J/m², or 8% of their mean surface energy. The records give the forms so found, but a film with no such start may have missed as much."], "members": [{"member": "HfO2", "r²SCAN+rVV10": -68.1, "r²SCAN": -71.0, "PBEsol": -115.4, "LDA": -414.6, "one-shot HSE06": 51.8, "HSE06": 48.3}, {"member": "ZrO2", "r²SCAN+rVV10": -123.4, "r²SCAN": -121.6, "PBEsol": -150.5, "LDA": -450.8, "one-shot HSE06": 10.7, "HSE06": 5.5}, {"member": "Hf0.5Zr0.5O2", "r²SCAN+rVV10": -97.4, "r²SCAN": -98.3, "PBEsol": -134.4, "LDA": -433.7, "one-shot HSE06": 28.6, "HSE06": 24.2}], "agreement": {"margin": 3.0, "all methods": {"on_each_member's_sign": {"agree": 0, "disagree": 3}, "on_each_pair's_order": {"agree": 3, "disagree": 0}}, "r²SCAN against r²SCAN+rVV10": {"on_each_member's_sign": {"agree": 3, "disagree": 0}, "on_each_pair's_order": {"agree": 3, "disagree": 0}, "mean_difference": -0.667, "mean_absolute_difference_as_percent_of_the_mean_size": 1.9, "mean_absolute_difference_in_changes_between_members_as_percent_of_their_mean_size": 8.5}, "PBEsol against r²SCAN+rVV10": {"on_each_member's_sign": {"agree": 3, "disagree": 0}, "on_each_pair's_order": {"agree": 3, "disagree": 0}, "mean_difference": -37.1, "mean_absolute_difference_as_percent_of_the_mean_size": 38.6, "mean_absolute_difference_in_changes_between_members_as_percent_of_their_mean_size": 36.5}, "LDA against r²SCAN+rVV10": {"on_each_member's_sign": {"agree": 3, "disagree": 0}, "on_each_pair's_order": {"agree": 3, "disagree": 0}, "mean_difference": -337.0, "mean_absolute_difference_as_percent_of_the_mean_size": 349.7, "mean_absolute_difference_in_changes_between_members_as_percent_of_their_mean_size": 34.5}, "one-shot HSE06 against r²SCAN+rVV10": {"on_each_member's_sign": {"agree": 0, "disagree": 3}, "on_each_pair's_order": {"agree": 3, "disagree": 0}, "mean_difference": 127.0, "mean_absolute_difference_as_percent_of_the_mean_size": 131.5, "mean_absolute_difference_in_changes_between_members_as_percent_of_their_mean_size": 25.7}, "HSE06 against r²SCAN+rVV10": {"on_each_member's_sign": {"agree": 0, "disagree": 3}, "on_each_pair's_order": {"agree": 3, "disagree": 0}, "mean_difference": 122.0, "mean_absolute_difference_as_percent_of_the_mean_size": 127.0, "mean_absolute_difference_in_changes_between_members_as_percent_of_their_mean_size": 22.6}}}, {"quantity": "the film's gap, in eV", "methods_and_checks": ["Single points, in VASP unless another code is named, on r²SCAN+rVV10 structures that the learned potential PET-MAD searched, at 0 K with static nuclei. One-shot HSE06 is HSE06's energy and levels on r²SCAN+rVV10's orbitals, without self-consistency. The crystals' ionisation energies in HSE06, one-shot or self-consistent, against 9 from photoemission on oxides and GaN: 7% off on average (our mark is 10%), and 3 are too large in size; the changes between them are 71% off (mark 50%), and 24 of 27 go the right way. This missed our marks. A search with twice the effort, from another seed, found a lower form, by over 0.02 J/m², in 3 of 34 films with an ending or moved ions that keep their phase. The largest gain was 0.09 J/m², or 8% of their mean surface energy. The records give the forms so found, but a film with no such start may have missed as much. With hydrogen on the faces, the levels depend on which of several nearly tied arrangements is lowest. In 33 of our first 94 watered films with several forms, those within 0.1 eV of each other differed by over 0.5 eV in the vacuum's step, and by up to 1.9 eV, or 30% of an ionisation energy. One-shot gaps are wider than self-consistent ones by 10% in TiO2, 32% in CeO2, and within 5% of them in our other compounds that had both."], "members": [{"member": "HfO2", "r²SCAN+rVV10": 4.84, "one-shot HSE06": 5.59, "HSE06": 5.53}, {"member": "ZrO2", "r²SCAN+rVV10": 4.82, "one-shot HSE06": 5.97, "HSE06": 5.74}, {"member": "Hf0.5Zr0.5O2", "r²SCAN+rVV10": 4.84, "one-shot HSE06": 5.85, "HSE06": 5.62}], "agreement": {"margin": 0.05, "all methods": {"on_each_member's_sign": {"agree": 3, "disagree": 0}, "on_each_pair's_order": {"agree": 0, "disagree": 0, "too_close_to_tell": 3}}, "one-shot HSE06 against r²SCAN+rVV10": {"on_each_member's_sign": {"agree": 3, "disagree": 0}, "on_each_pair's_order": {"agree": 0, "disagree": 0, "too_close_to_tell": 3}, "mean_difference": 0.97, "mean_absolute_difference_as_percent_of_the_mean_size": 20.1, "mean_absolute_difference_in_changes_between_members_as_percent_of_their_mean_size": null}, "HSE06 against r²SCAN+rVV10": {"on_each_member's_sign": {"agree": 3, "disagree": 0}, "on_each_pair's_order": {"agree": 0, "disagree": 0, "too_close_to_tell": 3}, "mean_difference": 0.797, "mean_absolute_difference_as_percent_of_the_mean_size": 16.5, "mean_absolute_difference_in_changes_between_members_as_percent_of_their_mean_size": null}}}, {"quantity": "the crystal's ionisation energy through the film's faces, as their mean, in eV", "methods_and_checks": ["Single points, in VASP unless another code is named, on r²SCAN+rVV10 structures that the learned potential PET-MAD searched, at 0 K with static nuclei. One-shot HSE06 is HSE06's energy and levels on r²SCAN+rVV10's orbitals, without self-consistency. The crystals' ionisation energies in HSE06, one-shot or self-consistent, against 9 from photoemission on oxides and GaN: 7% off on average (our mark is 10%), and 3 are too large in size; the changes between them are 71% off (mark 50%), and 24 of 27 go the right way. This missed our marks. A search with twice the effort, from another seed, found a lower form, by over 0.02 J/m², in 3 of 34 films with an ending or moved ions that keep their phase. The largest gain was 0.09 J/m², or 8% of their mean surface energy. The records give the forms so found, but a film with no such start may have missed as much. With hydrogen on the faces, the levels depend on which of several nearly tied arrangements is lowest. In 33 of our first 94 watered films with several forms, those within 0.1 eV of each other differed by over 0.5 eV in the vacuum's step, and by up to 1.9 eV, or 30% of an ionisation energy. One-shot gaps are wider than self-consistent ones by 10% in TiO2, 32% in CeO2, and within 5% of them in our other compounds that had both."], "members": [{"member": "HfO2", "r²SCAN+rVV10": 5.79, "one-shot HSE06": 6.5, "HSE06": 6.49}, {"member": "ZrO2", "r²SCAN+rVV10": 6.05, "one-shot HSE06": 6.77, "HSE06": 6.74}, {"member": "Hf0.5Zr0.5O2", "r²SCAN+rVV10": 5.91, "one-shot HSE06": 6.61, "HSE06": 6.59}], "agreement": {"margin": 0.05, "all methods": {"on_each_member's_sign": {"agree": 3, "disagree": 0}, "on_each_pair's_order": {"agree": 3, "disagree": 0}}, "one-shot HSE06 against r²SCAN+rVV10": {"on_each_member's_sign": {"agree": 3, "disagree": 0}, "on_each_pair's_order": {"agree": 3, "disagree": 0}, "mean_difference": 0.71, "mean_absolute_difference_as_percent_of_the_mean_size": 12.0, "mean_absolute_difference_in_changes_between_members_as_percent_of_their_mean_size": 7.7}, "HSE06 against r²SCAN+rVV10": {"on_each_member's_sign": {"agree": 3, "disagree": 0}, "on_each_pair's_order": {"agree": 3, "disagree": 0}, "mean_difference": 0.69, "mean_absolute_difference_as_percent_of_the_mean_size": 11.7, "mean_absolute_difference_in_changes_between_members_as_percent_of_their_mean_size": 7.7}}}, {"quantity": "the energy of the change from the bare film, against free H2O at 0 K, in eV for each (H2O taken up)", "methods_and_checks": ["Single points, in VASP unless another code is named, on r²SCAN+rVV10 structures that the learned potential PET-MAD searched, at 0 K with static nuclei. One-shot HSE06 is HSE06's energy and levels on r²SCAN+rVV10's orbitals, without self-consistency. r²SCAN+rVV10's adsorption energies of water, with no vibrations, against 10 heats measured on oxides' powders: 39% off on average (our mark is 25%), and 10 are too large in size; the changes between them are 59% off (mark 50%), and 26 of 33 go the right way. This missed our marks. r²SCAN+rVV10's adsorption energies of water and ammonia, with no vibrations, against 6 from thermal desorption off single faces of TiO2 and MgO: 24% off on average (our mark is 25%), and 5 are too large in size; the changes between them are 40% off (mark 50%), and 6 of 6 go the right way. This met our marks. r²SCAN+rVV10's surface energies with water, against 7 measured on powders: 62% off on average (our mark is 25%), and 0 are too large in size; the changes between them are 92% off (mark 50%), and 13 of 17 go the right way. This missed our marks. A search with twice the effort, from another seed, found a lower form, by over 0.02 J/m², in 3 of 34 films with an ending or moved ions that keep their phase. The largest gain was 0.09 J/m², or 8% of their mean surface energy. The records give the forms so found, but a film with no such start may have missed as much."], "members": [{"member": "HfO2", "r²SCAN+rVV10": -2.782, "r²SCAN": -2.603, "PBEsol": -2.494, "LDA": -3.0, "one-shot HSE06": -2.386, "HSE06": -2.381}, {"member": "ZrO2", "r²SCAN+rVV10": -2.597, "r²SCAN": -2.425, "PBEsol": -2.335, "LDA": -2.845, "one-shot HSE06": -2.247, "HSE06": -2.248}, {"member": "Hf0.5Zr0.5O2", "r²SCAN+rVV10": -2.857, "r²SCAN": -2.68, "PBEsol": -2.609, "LDA": -3.141, "one-shot HSE06": -2.497, "HSE06": -2.494}], "agreement": {"margin": 0.03, "all methods": {"on_each_member's_sign": {"agree": 3, "disagree": 0}, "on_each_pair's_order": {"agree": 3, "disagree": 0}}, "r²SCAN against r²SCAN+rVV10": {"on_each_member's_sign": {"agree": 3, "disagree": 0}, "on_each_pair's_order": {"agree": 3, "disagree": 0}, "mean_difference": 0.176, "mean_absolute_difference_as_percent_of_the_mean_size": 6.4, "mean_absolute_difference_in_changes_between_members_as_percent_of_their_mean_size": 2.7}, "PBEsol against r²SCAN+rVV10": {"on_each_member's_sign": {"agree": 3, "disagree": 0}, "on_each_pair's_order": {"agree": 3, "disagree": 0}, "mean_difference": 0.266, "mean_absolute_difference_as_percent_of_the_mean_size": 9.7, "mean_absolute_difference_in_changes_between_members_as_percent_of_their_mean_size": 15.4}, "LDA against r²SCAN+rVV10": {"on_each_member's_sign": {"agree": 3, "disagree": 0}, "on_each_pair's_order": {"agree": 3, "disagree": 0}, "mean_difference": -0.25, "mean_absolute_difference_as_percent_of_the_mean_size": 9.1, "mean_absolute_difference_in_changes_between_members_as_percent_of_their_mean_size": 25.4}, "one-shot HSE06 against r²SCAN+rVV10": {"on_each_member's_sign": {"agree": 3, "disagree": 0}, "on_each_pair's_order": {"agree": 3, "disagree": 0}, "mean_difference": 0.369, "mean_absolute_difference_as_percent_of_the_mean_size": 13.4, "mean_absolute_difference_in_changes_between_members_as_percent_of_their_mean_size": 17.7}, "HSE06 against r²SCAN+rVV10": {"on_each_member's_sign": {"agree": 3, "disagree": 0}, "on_each_pair's_order": {"agree": 3, "disagree": 0}, "mean_difference": 0.371, "mean_absolute_difference_as_percent_of_the_mean_size": 13.5, "mean_absolute_difference_in_changes_between_members_as_percent_of_their_mean_size": 20.0}}}, {"quantity": "the mean surface stress, in N/m", "methods_and_checks": ["Single points, in VASP unless another code is named, on r²SCAN+rVV10 structures that the learned potential PET-MAD searched, at 0 K with static nuclei. One-shot HSE06 is HSE06's energy and levels on r²SCAN+rVV10's orbitals, without self-consistency. It hasn't been checked against measurements. A search with twice the effort, from another seed, found a lower form, by over 0.02 J/m², in 3 of 34 films with an ending or moved ions that keep their phase. The largest gain was 0.09 J/m², or 8% of their mean surface energy. The records give the forms so found, but a film with no such start may have missed as much."], "members": [{"member": "HfO2", "r²SCAN+rVV10": -0.76}, {"member": "ZrO2", "r²SCAN+rVV10": -0.52}, {"member": "Hf0.5Zr0.5O2", "r²SCAN+rVV10": -0.72}]}]}